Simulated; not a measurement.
{"formula": "C10H16N2O8", "space_group": "P-1", "property": "spin–orbit splittings at the band edges", "method": {"name": "r²SCAN with spin–orbit coupling", "program": "dft", "known_error": "In our tests on 11 semiconductors with no atom heavier than tellurium, r²SCAN's split-off energies were typically 5% under the measured ones (in Carrier and Wei, arXiv:cond-mat/0403409), while its gaps are usually too narrow, and its spin splittings have had only one test against measurement (Sakano et al., arXiv:1205.3005)."}, "notes": ["The bands, and so the gap, were made self-consistent with spin–orbit coupling, with no atom moved.", "The crystal has an inversion, which with time reversal keeps every level twofold, so no band's spins are split.", "Coordinates of k are in the reciprocal axes of the conventional cell.", "The remaining notes are on the crystal's structure and ground state.", "In a crystal of molecules, the gap in r²SCAN+rVV10 was typically 35 to 45% narrower than by G₀W₀ in our tests."], "structure": {"cell": {"a": 5.734, "b": 6.216, "c": 8.76, "alpha": 91.97, "beta": 96.36, "gamma": 105.37}, "sites": [["C", "2i", 0.0323, 0.2576, 0.3248], ["C", "2i", 0.1521, 0.2966, 0.7012], ["C", "2i", 0.2585, 0.2609, 0.4256], ["C", "2i", 0.3082, 0.2754, 0.5793], ["C", "2i", 0.4184, 0.9796, 0.0634], ["H", "2i", 0.1414, 0.7658, 0.4953], ["H", "2i", 0.196, 0.7105, 0.1557], ["H", "2i", 0.2018, 0.6731, 0.9651], ["H", "2i", 0.2725, 0.0618, 0.0447], ["H", "2i", 0.4067, 0.2573, 0.3594], ["H", "2i", 0.4432, 0.6574, 0.0935], ["H", "2i", 0.4942, 0.2821, 0.6249], ["H", "2i", 0.4758, 0.9593, 0.8249], ["O", "2i", 0.0395, 0.2712, 0.1858], ["O", "2i", 0.0792, 0.7488, 0.3343], ["O", "2i", 0.1719, 0.7618, 0.6156], ["O", "2i", 0.2549, 0.3575, 0.8346], ["N", "2i", 0.3067, 0.7362, 0.0682]], "relaxed_in": "r²SCAN+rVV10", "starting_structure": "a measured one from the Crystallography Open Database"}, "values": {"r²SCAN_gap_without_the_coupling_eV": 3.28, "r²SCAN_gap_with_the_coupling_eV": 3.28, "valence_top_at": "near k = (0.02, −0.44, 0.5)", "conduction_bottom_at": "zone-boundary point k = (0.5, 0, 0)", "valence_spin_splitting_meV": 0, "valence_spin_splitting_coefficient_α_eV_Å": 0, "conduction_spin_splitting_meV": 0, "conduction_spin_splitting_coefficient_α_eV_Å": 0}, "ground_state": {"method": "r²SCAN+rVV10", "program": "dft", "energy_above_hull_meV_per_atom": 161, "magnetic_order": "none"}, "notes_on_the_results": {"notes": ["Without the coupling, neither edge is a threefold level that lies clear of the other bands, so no split-off energy is given.", "The remaining notes are on the crystal's structure and ground state.", "Its volume ends 5% smaller than in the measured structure from which it began. The calculation leaves out thermal and zero-point expansion."]}, "run_times": {"this_property": ["r²SCAN single point, 2 runs (36 atoms): 9 s (140 k-points) and 22 s (40 k-points) on 16 vCPUs.", "r²SCAN single point with band energies, 3 runs (36 atoms, 40 k-points): from 8 s (bands at 74 k-points) to 14 s (bands at 146 k-points) on 16 vCPUs (AMD EPYC), summing to 30 s.", "r²SCAN+SOC single point with band energies (36 atoms, 40 k-points, with a search for the band edges over many further k-points): 13 s on 16 vCPUs (AMD EPYC).", "Together these used 20 vCPU-minutes."]}}